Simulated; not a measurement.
{"formula": "AgAlO2", "space_group": "R-3m", "property": "infrared spectrum", "method": {"name": "r²SCAN, from the harmonic vibrations at Γ and the Born charges", "program": "dft", "known_error": "In our tests of r²SCAN on 200 measured infrared and Raman lines of 41 crystals, half of the frequencies were within 1.6% and nine in ten within 7%, soft ones worst, but no intensity was compared with a measurement."}, "notes": ["By symmetry, the optical modes are A1g + Eg, seen in Raman spectra alone; and 2A2u + 2Eu, seen in infrared spectra alone.", "The lines are at their harmonic, transverse frequencies. Stability away from Γ wasn't calculated. Intensities are areas, averaged over directions and for a mole of the formula as it's written. A relative one has the largest as 100, and is null where symmetry forbids the line. Brackets give the direction of the field that is absorbed. Only the main shares of the kinetic energy are given. A line with no motion named may still stretch bonds.", "The remaining notes are on the crystal's structure and ground state.", "r²SCAN puts Cu's and Ag's filled d levels too high, so such a compound's gap is typically 0.8 to 1.5 eV too narrow, and can close."], "structure": {"cell": {"a": 2.88, "c": 18.39}, "sites": [["Ag", "3a", 0, 0, 0], ["Al", "3b", 0, 0, 0.5], ["O", "6c", 0, 0, 0.1148]], "relaxed_in": "r²SCAN", "starting_structure": "a calculated one from the Materials Cloud three-dimensional crystals database, as copied in the data set Massive Atomic Diversity"}, "values": {"infrared_active_lines": 4, "strongest_line_cm-1": 481, "its_intensity_km_per_mol": 1655, "total_intensity_km_per_mol": 2762, "highest_polar_longitudinal_frequency_cm-1": 820, "lines": [{"frequency_cm-1": 96, "symmetry": "Eu (⊥ c)", "relative_intensity": 1, "raman_active": false, "kinetic_energy": "Ag 35%, Al 32%, O 32%"}, {"frequency_cm-1": 374, "symmetry": "A2u (∥ c)", "relative_intensity": 3, "raman_active": false, "kinetic_energy": "Al 36%, Ag 35%, O 29%"}, {"frequency_cm-1": 414, "symmetry": "Eg", "relative_intensity": null, "raman_active": true, "kinetic_energy": "O 100%"}, {"frequency_cm-1": 481, "symmetry": "Eu (⊥ c)", "relative_intensity": 100, "raman_active": false, "kinetic_energy": "Al 51%, O 49%", "motion": "stretches Al–O"}, {"frequency_cm-1": 655, "symmetry": "A2u (∥ c)", "relative_intensity": 63, "raman_active": false, "kinetic_energy": "O 52%, Al 48%", "motion": "stretches Al–O"}, {"frequency_cm-1": 712, "symmetry": "A1g", "relative_intensity": null, "raman_active": true, "kinetic_energy": "O 100%"}]}, "ground_state": {"method": "r²SCAN", "program": "dft", "energy_above_hull_meV_per_atom": 0, "magnetic_order": "none"}, "notes_on_the_results": {"notes": ["The Born charges, as means over directions and each element's atoms, are 1.17 for Ag, 3.10 for Al and −2.13 for O."]}, "run_times": {"this_property": ["r²SCAN DFPT Γ-point phonons, permittivity and Born charges with their ground state (4 atoms, 256 k-points, 256-point k-mesh for the field's response in a reduced basis): 69 s on 4 vCPUs (AMD EPYC)."]}}